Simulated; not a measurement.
{"formula": "Cs2VF6", "space_group": "Cmcm", "property": "phonon spectrum", "method": {"name": "harmonic phonons by finite displacements in r²SCAN+U", "program": "The DFT code for the forces and phonopy 4.13 for the interpolation, with our own scripts for the force constants and sums", "known_error": "In our tests of r²SCAN on magnetic insulators, mostly with a U, the highest optical frequency at Γ, without any longitudinal shift, was typically 1% from the measured one and at worst 35% (17 crystals), and the entropy, which lacks the spins' part, up to 22% too low (4)."}, "notes": ["The force constants are from frozen waves at 6 distinct wavevectors, on a superlattice that is at least 12 Å across.", "The LO–TO splitting is from Born charges and ε∞ found by perturbation theory with PBEsol+U, on the crystal as relaxed in PBEsol+U, with a U of 2.4 eV on V, so the longitudinal modes and the highest frequency are less sure than the rest.", "The optical frequencies at Γ are without the shift of the longitudinal modes.", "The sums over the modes are given whether or not the crystal survives to each temperature, and leave out anharmonicity, thermal expansion and the spins' part.", "An instability between the calculated wavevectors could be missed, as could a weak one to a uniform strain.", "The Debye temperature is that of a Debye spectrum with the same mean frequency, and can lie far from the usual one, which rests on the sound waves.", "The dispersion's lines are in the reciprocal axes of the conventional cell, and run from Γ up to the wave that doubles the primitive cell. A point with * is interpolated, which is least sure for the lowest branches, and can make a real mode imaginary. At ζ = 0 the longitudinal modes have their shift for that direction.", "Wavevectors q are in the reciprocal axes of the conventional cell. After ≡ comes the shortest equivalent one.", "The remaining notes are on the crystal's structure and ground state.", "In our tests on five chlorides and bromides, the gap in r²SCAN with a U was up to 1.5 eV too narrow. We have tested no fluoride, whose gap may be several eV too narrow.", "r²SCAN+U can choose the wrong magnetic order, or give one to a crystal that really has none.", "A U can give moments to a compound with one d electron that really has none, as it does the metal SrVO₃, and VO₂, whose ions really pair."], "caution": "The crystal's structure or ground state is in some doubt; see the notes after the results.", "structure": {"cell": {"a": 6.189, "b": 14.61, "c": 7.274}, "sites": [["Cs", "4c", 0, 0.0462, 0.25], ["Cs", "4c", 0, 0.7283, 0.25], ["V", "4c", 0, 0.3854, 0.25], ["F", "4c", 0, 0.2596, 0.25], ["F", "4c", 0, 0.5074, 0.25], ["F", "16h", 0.2182, 0.3823, 0.0708]], "relaxed_in": "r²SCAN+U (U = 1 eV on V)", "starting_structure": "a calculated one from the Materials Project"}, "values": {"has_imaginary_modes": false, "highest_frequency_cm-1": 695, "optical_frequencies_at_gamma_cm-1": [34, 44, 45, 51, 63, 68, 68, 69, 72, 76, 77, 84, 89, 89, 92, 96, 97, 98, 99, 104, 104, 146, 153, 157, 171, 174, 178, 204, 213, 221, 224, 258, 267, 277, 287, 297, 298, 313, 315, 457, 458, 459, 482, 542, 542, 545, 556, 579, 587, 637, 643], "highest_longitudinal_frequency_at_gamma_cm-1": 695, "frequencies_at_zone_boundary_cm-1": {"q = (0, 0, 1/2)": [32, 32, 34, 34, 51, 51, 62, 62, 69, 69, 70, 70, 73, 73, 88, 88, 94, 94, 99, 99, 100, 100, 106, 106, 149, 149, 163, 163, 176, 176, 209, 209, 223, 223, 261, 261, 286, 286, 296, 296, 314, 314, 457, 457, 465, 465, 544, 544, 581, 581, 594, 594, 640, 640], "q = (1, 0, 0) ≡ (0, 1, 0)": [34, 34, 38, 42, 42, 53, 55, 58, 59, 63, 64, 68, 71, 78, 84, 88, 96, 97, 99, 100, 101, 102, 106, 112, 146, 154, 156, 167, 177, 178, 207, 210, 220, 225, 257, 267, 287, 294, 295, 297, 314, 315, 456, 459, 462, 481, 539, 546, 548, 551, 589, 594, 663, 680], "q = (1/2, 1/2, 0)": [35, 36, 45, 48, 49, 51, 56, 56, 62, 64, 66, 74, 82, 82, 84, 85, 88, 93, 99, 102, 104, 104, 108, 110, 143, 151, 159, 170, 176, 188, 207, 210, 227, 228, 255, 260, 280, 285, 286, 296, 318, 325, 461, 463, 464, 465, 533, 545, 564, 574, 588, 608, 640, 652], "q = (1, 0, 1/2) ≡ (0, 1, 1/2)": [42, 42, 49, 49, 50, 50, 53, 53, 59, 59, 73, 73, 79, 79, 84, 84, 94, 94, 97, 97, 102, 102, 105, 105, 151, 151, 163, 163, 176, 176, 210, 210, 223, 223, 260, 260, 282, 282, 298, 298, 314, 314, 457, 457, 466, 466, 544, 544, 549, 549, 596, 596, 670, 670], "q = (1/2, 1/2, 1/2)": [49, 49, 51, 51, 52, 52, 57, 57, 63, 63, 68, 68, 72, 72, 82, 82, 93, 93, 99, 99, 102, 102, 109, 109, 146, 146, 166, 166, 181, 181, 208, 208, 228, 228, 253, 253, 281, 281, 295, 295, 321, 321, 459, 459, 476, 476, 541, 541, 570, 570, 587, 587, 643, 643]}, "dispersion_cm-1": {"(ζ, 0, 0)": {"ζ = 0": [0, 0, 0, 34, 44, 45, 51, 63, 68, 68, 70, 72, 76, 77, 84, 89, 89, 92, 96, 97, 99, 100, 104, 139, 146, 153, 157, 171, 174, 180, 204, 213, 222, 224, 258, 267, 277, 287, 297, 298, 315, 318, 457, 458, 459, 482, 542, 542, 556, 579, 587, 624, 637, 643], "ζ = 1/2*": [34, 38, 45, 47, 50, 50, 56, 57, 61, 64, 67, 74, 81, 82, 83, 84, 89, 91, 100, 101, 104, 104, 108, 112, 143, 151, 159, 170, 176, 188, 207, 210, 227, 228, 255, 259, 281, 285, 286, 296, 319, 324, 460, 463, 464, 466, 533, 545, 559, 583, 584, 613, 643, 645], "ζ = 1": [34, 34, 38, 42, 42, 53, 55, 58, 59, 63, 64, 68, 71, 78, 84, 88, 96, 97, 99, 100, 101, 102, 106, 112, 146, 154, 156, 167, 177, 178, 207, 210, 220, 225, 257, 267, 287, 294, 295, 297, 314, 315, 456, 459, 462, 481, 539, 546, 548, 551, 589, 594, 663, 680]}, "(0, ζ, 0)": {"ζ = 0": [0, 0, 0, 34, 44, 45, 51, 63, 68, 68, 69, 72, 77, 78, 84, 89, 92, 96, 97, 98, 99, 104, 104, 125, 146, 153, 157, 171, 174, 178, 204, 213, 221, 224, 258, 267, 287, 292, 297, 298, 313, 315, 457, 458, 459, 486, 542, 542, 545, 556, 587, 592, 643, 695], "ζ = 1/2*": [18, 22, 32, 36, 43, 48, 57, 59, 60, 67, 68, 72, 74, 78, 84, 88, 96, 96, 97, 99, 99, 102, 106, 119, 146, 153, 157, 169, 176, 178, 205, 212, 221, 224, 257, 267, 287, 293, 297, 297, 314, 315, 456, 459, 461, 483, 540, 543, 547, 554, 588, 593, 651, 689], "ζ = 1": [34, 34, 38, 42, 42, 53, 55, 58, 59, 63, 64, 68, 71, 78, 84, 88, 96, 97, 99, 100, 101, 102, 106, 112, 146, 154, 156, 167, 177, 178, 207, 210, 220, 225, 257, 267, 287, 294, 295, 297, 314, 315, 456, 459, 462, 481, 539, 546, 548, 551, 589, 594, 663, 680]}, "(0, 0, ζ)": {"ζ = 0": [0, 0, 0, 34, 44, 45, 51, 63, 68, 68, 69, 76, 77, 80, 89, 89, 92, 96, 97, 98, 99, 104, 104, 114, 146, 153, 157, 171, 174, 178, 204, 213, 221, 224, 258, 267, 277, 291, 297, 298, 313, 315, 457, 458, 459, 482, 542, 545, 556, 579, 587, 615, 637, 643], "ζ = 1/4*": [17, 18, 34, 42, 43, 47, 48, 65, 68, 69, 70, 71, 78, 83, 84, 90, 91, 95, 95, 98, 100, 105, 105, 111, 147, 152, 158, 169, 175, 178, 205, 212, 221, 224, 259, 265, 280, 293, 295, 297, 314, 315, 457, 458, 461, 475, 542, 545, 568, 581, 586, 609, 638, 642], "ζ = 1/2": [32, 32, 34, 34, 51, 51, 62, 62, 69, 69, 70, 70, 73, 73, 88, 88, 94, 94, 99, 99, 100, 100, 106, 106, 149, 149, 163, 163, 176, 176, 209, 209, 223, 223, 261, 261, 286, 286, 296, 296, 314, 314, 457, 457, 465, 465, 544, 544, 581, 581, 594, 594, 640, 640]}}, "density_of_states": {"bin_width_cm-1": 40, "percent_of_modes": [3, 22, 19, 5, 7, 7, 4, 10, 1, 0, 0, 7, 0, 5, 5, 1, 3, 0]}, "mean_frequency_cm-1": 231, "mean_frequency_by_element_cm-1": {"Cs": 64, "V": 362, "F": 265}, "debye_temperature_of_the_mean_frequency_K": 444, "widest_gap_cm-1": 131, "branch_groups": [{"branches": 30, "range_cm-1": [0, 188], "kinetic_energy_percent": {"F": 54, "Cs": 40}}, {"branches": 2, "range_cm-1": [204, 213], "kinetic_energy_percent": {"F": 99}}, {"branches": 2, "range_cm-1": [220, 229], "kinetic_energy_percent": {"F": 100}}, {"branches": 2, "range_cm-1": [253, 267], "kinetic_energy_percent": {"F": 99}}, {"branches": 4, "range_cm-1": [277, 299], "kinetic_energy_percent": {"F": 78, "V": 21}}, {"branches": 2, "range_cm-1": [313, 325], "kinetic_energy_percent": {"F": 81, "V": 19}}, {"branches": 4, "range_cm-1": [456, 486], "kinetic_energy_percent": {"F": 99}}, {"branches": 6, "range_cm-1": [533, 624], "kinetic_energy_percent": {"F": 65, "V": 35}}, {"branches": 2, "range_cm-1": [637, 695], "kinetic_energy_percent": {"F": 65, "V": 35}}], "zero_point_energy_meV_per_atom": 43.0, "vibrational_free_energy_meV_per_atom": {"50 K": 42, "100 K": 37, "200 K": 17, "298 K": -13, "600 K": -144, "1000 K": -375}, "vibrational_entropy_J_per_K_mol_atoms": {"50 K": 5.6, "100 K": 13.3, "200 K": 24.8, "298 K": 33.0, "600 K": 49.1, "1000 K": 61.5}, "isochoric_heat_capacity_J_per_K_mol_atoms": {"50 K": 8.5, "100 K": 13.9, "200 K": 19.2, "298 K": 21.6, "600 K": 24.0, "1000 K": 24.6}, "isochoric_specific_heat_at_298_K_J_per_g_K": 0.452, "mean_on_site_force_constant_N_per_m": {"Cs": 37, "V": 542, "F": 114}, "rms_displacement_along_one_axis_at_298_K_Å": {"Cs": 0.142, "V": 0.116, "F": 0.165}, "rms_displacement_along_one_axis_at_0_K_Å": {"Cs": 0.048, "V": 0.045, "F": 0.075}, "rms_displacement_by_axis_at_298_K_Å": {"Cs": {"a": 0.133, "b": 0.143, "c": 0.151}, "V": {"a": 0.106, "b": 0.121, "c": 0.121}, "F": {"a": 0.148, "b": 0.171, "c": 0.175}}}, "ground_state": {"method": "r²SCAN+U", "program": "dft", "energy_above_hull_meV_per_atom": 0, "magnetic_order": "ferromagnetic", "kind_of_order_is_decided_in_this_method": false}, "notes_on_the_results": {"notes": ["The zone's boundary is listed only where a wave doubles the cell. The softest mode there has 68% of its kinetic energy on Cs and 23% on F, and moves the atoms mostly along a.", "The forces are those of its calculated ferromagnetic order at 0 K.", "The remaining notes are on the crystal's structure and ground state.", "The magnetic order is undecided, since the lowest states are too close to rank with confidence."]}, "run_times": {"this_property": ["r²SCAN+U single point, 71 runs (spin-polarised): from 45 s (18 atoms, 128 k-points) to 4.7 min (36 atoms, 64 k-points) on 16 vCPUs (AMD EPYC), summing to 3.1 h.", "PBEsol+U single point, 5 runs (18 atoms, spin-polarised): from 6 s (3×3×3 k-mesh, light settings) to 22 s (120 k-points) on 4 vCPUs (Intel Xeon 6975P-C), summing to 64 s.", "PBEsol+U search for the lowest filling of the orbitals, 2 runs (18 atoms, 10 k-points, spin-polarised, light settings): 6 to 60 s each on 4 vCPUs.", "PBEsol+U relaxation (18 atoms, 36 k-points, spin-polarised, 6 steps): 64 s on 4 vCPUs (Intel Xeon Platinum 8259CL).", "PBEsol+U single point with band energies, 2 runs (18 atoms, 120 k-points, spin-polarised): 35 s (bands at 16 k-points) and 81 s (bands at 49 k-points) on 4 vCPUs (Intel Xeon).", "PBEsol+U DFPT permittivity and Born charges with their ground state (18 atoms, 96 k-points, 384-point k-mesh for the field's response in a reduced basis, spin-polarised): 2.9 min on one H100 GPU.", "phonopy, phonon spectrum and thermal properties from given force constants (18 atoms): 3 s on 4 vCPUs (AMD EPYC).", "phonopy, phonon density of states from given force constants (18 atoms): 2 s on 4 vCPUs (AMD EPYC).", "phonopy, phonon dispersion from given force constants (18 atoms): 2 s on 4 vCPUs (AMD EPYC).", "Together these used 50 vCPU-hours and 2.9 min of an H100."]}}